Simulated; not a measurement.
{"formula": "Ca2ScWO6", "space_group": "P2_1/c", "property": "electronic permittivity and Born charges", "method": {"name": "HSE06 perturbation theory, with the ions held, on the structure from r²SCAN+U (U = 3 eV on W), in its magnetic order", "program": "dft", "known_error": "In our tests of HSE06 on 15 magnetic insulators, beside four in which it gave no value or didn't finish, the electronic permittivity was typically 6% from the measured one, and no crystal's mean error was much over 10%, except in two compounds of Eu, whose values were 20 and 51% too high, but no tested crystal had a moment on a 4d or 5d metal."}, "notes": ["The indices and the reflectance, at normal incidence, hold well below the gap and above the vibrations, and the polarisability is by Clausius and Mossotti's relation. A single permittivity is a mean over directions, and the single index and the reflectance follow from the mean electronic permittivity. The principal indices are listed lowest first, and the birefringence is their spread.", "Tensors have x along a and y in the plane of a and b, and a Born tensor is that of the atom at its site's listed position, with a row for each direction of the field. An element's sites are numbered in the structure's order.", "The structure's stability wasn't tested in HSE06.", "The values leave out spin–orbit coupling.", "The remaining notes are on the crystal's structure and ground state.", "The gap in r²SCAN+U may be too narrow, but a U on Mo or W can also open a gap in a crystal that is really a metal.", "The magnetic orders were compared without spin–orbit coupling, which is strong on W, and can change which is lowest.", "r²SCAN+U can choose the wrong magnetic order, or give one to a crystal that really has none.", "A U can give moments to a compound with one d electron that really has none, as it does the metal SrVO₃, and VO₂, whose ions really pair."], "caution": "Some of these results are doubtful; see the notes after them.", "structure": {"cell": {"a": 5.461, "b": 5.633, "c": 9.631, "beta": 125.2}, "sites": [["Ca", "4e", 0.2435, 0.0533, 0.752], ["Sc", "2a", 0, 0, 0], ["W", "2d", 0.5, 0, 0.5], ["O", "4e", 0.1674, 0.1874, 0.4554], ["O", "4e", 0.2552, 0.7044, 0.4486], ["O", "4e", 0.3504, 0.0324, 0.2556]], "relaxed_in": "r²SCAN+U (U = 3 eV on W)", "starting_structure": "a calculated one from the Alexandria database"}, "values": {"electronic_permittivity": 4.63, "refractive_index": 2.15, "principal_refractive_indices": [2.127, 2.138, 2.192], "birefringence": 0.065, "reflectance_below_the_gap": 0.134, "electronic_polarisability_Å3_per_formula_unit": 15.8, "electronic_permittivity_tensor": [[4.54, 0, 0.05], [0, 4.57, 0], [0.05, 0, 4.8]], "born_charges_e": [{"site": "Ca", "mean": 2.43, "tensor": [[2.49, 0.19, 0.08], [0.11, 2.41, 0.06], [-0.02, 0.12, 2.38]]}, {"site": "Sc", "mean": 4.62, "tensor": [[4.61, 0.27, -0.61], [-0.56, 4.54, 0.18], [0.58, 0.39, 4.7]]}, {"site": "W", "mean": 6.2, "tensor": [[6.65, -0.27, 0.51], [-0.71, 6.16, -0.28], [-0.13, -0.09, 5.79]]}, {"site": "O1", "mean": -2.67, "tensor": [[-3.37, 1.26, -0.28], [1.37, -2.84, 0.17], [-0.24, 0.11, -1.78]]}, {"site": "O2", "mean": -2.58, "tensor": [[-2.79, -1.09, -0.05], [-1.22, -3.31, -0.24], [-0.2, -0.24, -1.65]]}, {"site": "O3", "mean": -2.59, "tensor": [[-1.96, 0.1, 0.3], [0.22, -1.62, 0.2], [0.24, -0.01, -4.19]]}]}, "ground_state": {"method": "r²SCAN+U", "program": "dft", "energy_above_hull_meV_per_atom": 18, "magnetic_order": "ferromagnetic", "kind_of_order_is_decided_in_this_method": false}, "notes_on_the_results": {"notes": ["Where the gap without exact exchange is narrow or closed, as it is here, HSE06's electronic permittivity can be far off.", "The remaining notes are on the crystal's structure and ground state.", "The lowest calculated mixture of competing phases rests on the fitted energy of W, with which that metal's compounds are usually off by 0.1 eV for each of its atoms, and seldom by over 0.3. Alloys and other metal-rich compounds of W are left out in r²SCAN+U, and one of them might lower the mixture.", "The magnetic order is undecided, since the lowest states are too close to rank with confidence.", "The gap depends on the order: in r²SCAN+U and on the same k-points, another state, with opposed spins and no net moment, has a gap that is 0.32 eV wider."]}, "run_times": {"this_property": ["HSE06 single point (20 atoms, 36 k-points, spin-polarised): 2.6 min on 16 vCPUs (AMD EPYC).", "HSE06 DFPT permittivity and Born charges with their ground state (20 atoms, 36 k-points, further k-points of its own for the field's response, spin-polarised): 17 min on 32 vCPUs (Intel Xeon).", "Together these used 9.6 vCPU-hours."]}}